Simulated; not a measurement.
{"reaction": "ZrCpBr3 → ZrCpBr2 + Br", "what": "Loss of Br from tribromo(cyclopentadienyl)zirconium as a radical, in the gas", "ligands": {"Cp": "cyclopentadienyl"}, "about": "Each species is calculated as one uncharged molecule in vacuum, in its lowest form found, whatever its form in a real solid, liquid or vapour. Molecules are chosen to fill series, and some have never been made.", "series": ["Loss of Br from MCpBr3 as a radical, in the gas", "Loss of X from ZrCpX3 as a radical, in the gas", "Loss of Br from ZrBr3Z as a radical, in the gas", "Loss of Br from ZrBrₙCp₄₋ₙ as a radical, in the gas"], "method": {"program": "The DFT code, in Gaussian basis sets, with all electrons and scalar relativity (X2C).", "structures": "Shapes, conformers and spins were searched with the learned potential OrbMol-v2. The lowest few of each spin were then relaxed in PBE0-D3(BJ), which also gave the harmonic vibrations. That used x2c-TZVPPall on C and H, and the energies' basis on other atoms.", "energies": "Single points on those structures, each with a search for lower electronic states, in x2c-TZVPPall (quadruple zeta from K on) with added diffuse functions, and with no counterpoise correction. Open shells are unrestricted, and so is a singlet where that lowers it. Each species has the spin that is lowest in ωB97M-V, which is the main method. ωB97M(2) is a double hybrid. Its second-order term can fail badly for a partly filled d shell, above all in the first row.", "CCSD(T)": "On restricted Hartree–Fock orbitals, in x2c-TZVPPall, plus MP2's change on going to x2c-QZVPPall with added diffuse functions. Hf to Hg instead have cc-pwCVTZ-PP and cc-pwCVQZ-PP, with core potentials. The valence is correlated, with any shells just under it, and the rest is frozen. It isn't extrapolated to a complete basis.", "thermal_terms": "An ideal gas at 1 bar, of rigid rotors with PBE0-D3(BJ)'s unscaled harmonic vibrations. The entropy of modes under about 100 cm⁻¹ is damped by Grimme's formula. Only one conformer counts, so entropies and free energies of floppy molecules are rough. All the methods share these terms, and the spin–orbit shift.", "charges_and_bond_orders": "Intrinsic charges and spin populations come from the DFT code's own form of intrinsic atomic orbitals, and bond orders are Wiberg–Mayer indices in similar orbitals.", "spin_orbit_coupling": "Its shift is that of self-consistent two-component PBE0, in a triple-zeta basis with spin–orbit core potentials on heavy atoms. A light degenerate radical has its first-order lowering instead, and a free F, Cl or Br atom has its hydride's shift plus that lowering (an atom's from the DFT code's built-in PBE atom)."}, "check_against_measurements": "This reaction counts as unchecked, as the check had too few cases like it. On 30 measured transition metals' bond enthalpies (nearly all to F, Cl or methyl, and none of them to Zr or Hf), ωB97M-V is off by a mean of 18 kJ/mol (4.8%), and passes the marks that were set beforehand.", "check_of_the_search": "Of 139 random reactions that were searched again, with 2.5 times the effort and other random starts, 0 of 263 species and 2 of 32 saddles came out over 4 kJ/mol lower. The largest fall in a barrier was 41 kJ/mol (13%). The reaction enthalpies moved by a mean of 0.1 kJ/mol (0.04%). That leaves out 1 whose repeat hadn't ended.", "products_less_reactants": {"enthalpy_at_298_K_kJ_per_mol": {"ωB97M-V": 377.6, "PBE0-D3(BJ)": 387.7, "r²SCAN-D4": 393.5, "ωB97M(2)": 392.7, "CCSD(T)": 391.8}, "agreement": "The 5 values agree on its sign. They span 16 kJ/mol, or 4% of ωB97M-V's.", "its_parts_kJ_per_mol": {"ωB97M-V electronic energy": 396.0, "spin–orbit shift": -15.5, "PBE0-D3(BJ) zero-point energy": -4.2, "heating to 298 K": 1.3}, "PBE0-D3(BJ)_entropy_at_298_K_J_per_mol_K": 137, "ωB97M-V_Gibbs_energy_at_1_bar_kJ_per_mol": {"298 K": 337, "500 K": 308, "700 K": 280}, "D3(BJ)_dispersion's_part_of_PBE0's_value_kJ_per_mol": 14.0}, "the_broken_bond_in_PBE0-D3(BJ)": {"ligand": "Br", "distances_Å": {"Zr–Br": 2.506}, "bond_order": 1.01, "relaxed_force_constant_N_per_m": 181, "ligand's_intrinsic_charge_e": -0.33, "ligand's_Bader_charge_e": -0.6, "electronic_energy_to_part_the_unrelaxed_fragments_kJ_per_mol": 437, "their_relaxation_afterwards_kJ_per_mol": {"the rest": -31, "the ligand": 0}}, "ceilings_on_the_rate": {"method": "A rough ceiling, as no path was searched: the equilibrium constant, times the rate at which the two products would rejoin if every collision of hard spheres 5 Å across did so, and at most kT/h. A barrier to rejoining, a change of spin or the need to line up makes the real rate lower, perhaps by powers of ten. It's the forward rate alone, in the high-pressure limit, so a small molecule at a reactor's pressure can be far slower, and a surface far faster. The rates aren't checked against measurements, and an error of 10 kJ/mol changes one 8-fold at 300 °C. The methods share their entropies, whose error can be tenfold too, and isn't in the spread.", "200 °C": {"log10_of_the_rate_per_s": {"ωB97M-V": -24.8, "PBE0-D3(BJ)": -25.9, "r²SCAN-D4": -26.5, "ωB97M(2)": -26.4, "CCSD(T)": -26.3}, "spread_across_methods_in_powers_of_ten": 1.8, "in_ωB97M-V": {"set_by": "the products' parting", "ΔH_kJ_per_mol": 377, "log10_of_the_prefactor_of_exp(−ΔH/RT)_per_s": 16.9}}, "300 °C": {"log10_of_the_rate_per_s": {"ωB97M-V": -17.5, "PBE0-D3(BJ)": -18.4, "r²SCAN-D4": -19.0, "ωB97M(2)": -18.9, "CCSD(T)": -18.8}, "spread_across_methods_in_powers_of_ten": 1.5, "in_ωB97M-V": {"set_by": "the products' parting", "ΔH_kJ_per_mol": 377, "log10_of_the_prefactor_of_exp(−ΔH/RT)_per_s": 16.8}}, "400 °C": {"log10_of_the_rate_per_s": {"ωB97M-V": -12.4, "PBE0-D3(BJ)": -13.2, "r²SCAN-D4": -13.7, "ωB97M(2)": -13.6, "CCSD(T)": -13.5}, "spread_across_methods_in_powers_of_ten": 1.2, "in_ωB97M-V": {"set_by": "the products' parting", "ΔH_kJ_per_mol": 377, "log10_of_the_prefactor_of_exp(−ΔH/RT)_per_s": 16.8}}}, "species": [{"species": "ZrCpBr3", "name": "tribromo(cyclopentadienyl)zirconium", "formula": "C5H5Br3Zr", "spin": "singlet", "starts_relaxed": {"by the learned potential": 24, "by DFT, until clearly higher": 1}, "in_PBE0-D3(BJ)": {"bonds_to_the_centre": [{"ligand": "Cp", "count": 1, "binds": "by 5 of its 5 possible donor atoms", "distances_Å": {"Zr–C": [2.481, 2.484, 2.49, 2.49, 2.49]}, "sum_of_those_bonds'_orders": 1.33, "ligand's_intrinsic_charge_e": -0.17}, {"ligand": "Br", "count": 3, "distances_Å": {"Zr–Br": 2.505}, "bond_order": 1.02, "relaxed_force_constant_N_per_m": 182, "ligand's_intrinsic_charge_e": -0.33}], "angles_degrees": {"Br–Zr–Br": [105, 106], "Br–Zr–Cp": [112, 113]}, "centre's_charge_e": {"intrinsic": 1.15, "Bader": 2.17}, "dipole_moment_D": 4.12, "highest_filled_level_eV": -7.75, "orbital_gap_eV": 5.49, "zero_point_energy_kJ_per_mol": 229.7, "entropy_at_298_K_J_per_mol_K": 462, "strongest_harmonic_infrared_bands_[cm⁻¹,km/mol]": [[254, 26], [265, 40], [306, 32], [354, 30], [840, 164]], "atoms_Å": "Zr 0.000 0.000 0.000; C 1.044 -2.257 0.106; C 1.073 -1.744 1.417; C -0.261 -1.616 1.865; C -1.113 -2.065 0.833; C -0.308 -2.451 -0.258; H 1.899 -2.440 -0.526; H 1.955 -1.464 1.971; H -0.573 -1.219 2.819; H -2.190 -2.077 0.863; H -0.660 -2.806 -1.215; Br 0.928 0.160 -2.321; Br -2.328 0.918 -0.131; Br 1.290 1.640 1.387"}}, {"species": "ZrCpBr2", "name": "dibromo(cyclopentadienyl)zirconium", "formula": "C5H5Br2Zr", "spin": "doublet", "⟨S²⟩_in_ωB97M-V": 0.752, "starts_relaxed": {"by the learned potential": 24, "by DFT, until clearly higher": 1}, "in_PBE0-D3(BJ)": {"bonds_to_the_centre": [{"ligand": "Cp", "count": 1, "binds": "by 5 of its 5 possible donor atoms", "distances_Å": {"Zr–C": [2.442, 2.45, 2.453, 2.493, 2.494]}, "sum_of_those_bonds'_orders": 1.4, "ligand's_intrinsic_charge_e": -0.24}, {"ligand": "Br", "count": 2, "distances_Å": {"Zr–Br": 2.515}, "bond_order": 0.98, "relaxed_force_constant_N_per_m": 176, "ligand's_intrinsic_charge_e": -0.38}], "angles_degrees": {"Br–Zr–Br": [119], "Br–Zr–Cp": [119, 122]}, "centre's_charge_e": {"intrinsic": 1.0, "Bader": 1.79}, "centre's_intrinsic_spin_population": 1.01, "dipole_moment_D": 3.5, "highest_filled_level_eV": -5.43, "orbital_gap_eV": 3.13, "zero_point_energy_kJ_per_mol": 225.5, "entropy_at_298_K_J_per_mol_K": 424, "strongest_harmonic_infrared_bands_[cm⁻¹,km/mol]": [[266, 31], [313, 34], [816, 92], [835, 32], [1038, 28]], "atoms_Å": "Zr 0.000 0.000 0.000; C 1.749 -1.715 0.468; C 1.616 -1.655 -0.929; C 0.308 -2.072 -1.270; C -0.358 -2.414 -0.068; C 0.525 -2.173 1.010; H 2.620 -1.420 1.033; H 2.368 -1.303 -1.620; H -0.095 -2.150 -2.268; H -1.377 -2.762 0.014; H 0.315 -2.335 2.056; Br -2.451 0.476 0.300; Br 1.620 1.923 -0.125"}}, {"species": "Br", "name": "bromine atom", "formula": "Br", "smiles": "[Br]", "spin": "doublet", "⟨S²⟩_in_ωB97M-V": 0.752}], "run_times": ["search over shapes, conformers and spins, with the learned potential OrbMol-v2, 2 runs (13 to 14 atoms): 38 to 52 s each on 4 vCPUs (AMD EPYC).", "PBE0-D3(BJ) relaxations and vibrations, in the DFT code, 2 runs (13 to 14 atoms): 1,108 to 1,188 s each on 8 vCPUs (AMD EPYC, Intel Xeon).", "single points in four functionals, with PBE0's charges and bond orders, in the DFT code, 2 runs (13 to 14 atoms): 233 to 476 s each on 8 vCPUs (AMD EPYC).", "PBE0-D3(BJ) relaxations and vibrations, in the DFT code (1 atoms): 7 s on 4 vCPUs (Intel Xeon).", "single points in four functionals, with PBE0's charges and bond orders, in the DFT code (1 atoms): 12 s on 4 vCPUs (Intel Xeon).", "PBE0 single points without and with spin–orbit coupling, in the DFT code, 2 runs (13 to 14 atoms): 52 to 134 s each on 8 vCPUs (AMD EPYC).", "CCSD(T) in a triple-zeta basis, and MP2 in a quadruple-zeta one, in the DFT code, 2 runs (13 to 14 atoms): 29 to 53 s each on one H200.", "PBE0 single points without and with spin–orbit coupling, in the DFT code (2 atoms): 3 s on 4 vCPUs (AMD EPYC).", "CCSD(T) in a triple-zeta basis, and MP2 in a quadruple-zeta one, in the DFT code (1 atoms): 4 s on 4 vCPUs (AMD EPYC).", "PBE0-D3(BJ) single points of the two unrelaxed fragments, in the DFT code (13 atoms): 53 s on 8 vCPUs (AMD EPYC)."]}